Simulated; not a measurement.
{"formula": "Mg2C3", "space_group": "Pnnm", "property": "quasiparticle band gap", "method": {"name": "G₀W₀ from r²SCAN, without phonons or spin–orbit coupling", "program": "dft", "known_error": "In our tests on 44 semiconductors without heavy atoms, none an oxide, G₀W₀ from r²SCAN missed the measured band gap by 0.15 eV on average, and was more often too wide."}, "notes": ["Excitons absorb light below this gap: by some tens of meV in a covalent semiconductor, by up to several tenths of an eV in an oxide, and by 1 to 4 eV where molecular ions or separate groups, such as NO₂⁻ or VO₄³⁻, hold them.", "The DFT code gives the quasiparticle levels, and our own scripts extrapolate them in plane waves and k-points and interpolate them onto a denser mesh of k-points.", "Coordinates of k are in the reciprocal axes of the conventional cell."], "structure": {"cell": {"a": 5.264, "b": 6.401, "c": 3.718}, "sites": [["Mg", "4g", 0.3917, 0.2089, 0], ["C", "2a", 0, 0, 0], ["C", "4g", 0.207, 0.8827, 0]], "relaxed_in": "r²SCAN", "starting_structure": "a calculated one from the Materials Project"}, "values": {"band_gap_eV": 3.12, "gap_type": "indirect", "valence_top_at": "Γ", "conduction_bottom_at": "zone-boundary point k = (0, 0, 0.5)", "least_direct_gap_eV": 4.18, "least_direct_gap_at": "near k = (0.5, 0.3, 0)", "numerical_error_eV": 0.06, "quasiparticle_weight_at_valence_top": 0.77, "quasiparticle_weight_at_conduction_bottom": 0.8, "gap_between_the_same_states_in_r²SCAN_eV": 1.99, "gap_between_the_same_states_with_bare_exchange_eV": 7.8}, "ground_state": {"method": "r²SCAN", "program": "dft", "energy_above_hull_meV_per_atom": 59, "band_gap_eV": 1.98, "magnetic_order": "none"}, "notes_on_the_results": {"notes": ["On 64 k-points, with the screening and the empty bands cut off at 100 eV, G₀W₀'s gap is an unconverged 2.89 eV. Extrapolating the mesh, from 32 and 64 points, changes that by 0.00 eV. Extrapolating the basis, by runs with harder PAW files and cutoffs of up to 400 eV on a coarser mesh, and by a remainder that is fitted to higher cutoffs in small cells, changes it by +0.22 eV. The numerical error is about ±0.06 eV, mostly from the basis."]}, "run_times": {"this_property": ["G₀W₀@r²SCAN quasiparticle energies with their ground state, 5 runs (10 atoms): from 5 s (4 k-points, 316 bands, 100 eV screening cutoff) to 25 s (64 k-points, 316 bands, 100 eV screening cutoff) on 4 vCPUs (AMD EPYC), summing to 74 s.", "G₀W₀@r²SCAN quasiparticle energies with their ground state (10 atoms, 4 k-points, 2,308 bands, 400 eV screening cutoff): 40 s on 16 vCPUs (Intel Xeon).", "r²SCAN single point with band energies (10 atoms, 72 k-points, bands at 19 k-points): 3 s on 4 vCPUs (AMD EPYC 9R45).", "Together these used 16 vCPU-minutes."]}}